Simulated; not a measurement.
{"formula": "Cu(C6H4N5)2·8H2O", "space_group": "P-1", "property": "a calculation that gave no result", "of": {"calculation": "magnetocrystalline anisotropy", "settings": {"functional": "r2SCAN", "self-consistent": false}}, "method": {"name": "magnetocrystalline anisotropy, for the crystal as relaxed in r²SCAN+rVV10", "program": "dft"}, "notes": ["The remaining notes are on the crystal's structure and ground state.", "r²SCAN binds monovalent Cu in oxides too weakly against divalent Cu and the metal, by about 0.1 eV for each Cu atom in our test against measurement. So it makes Cu₂O unstable against CuO and Cu, though the real one is stable.", "Without a U, the gap in r²SCAN+rVV10 of a compound with moments on an open d shell can be several times too narrow.", "r²SCAN+rVV10 can choose the wrong magnetic order, or give one to a crystal that really has none."], "caution": "The crystal's structure or ground state is in some doubt; see the notes after the results.", "structure": {"cell": {"a": 6.673, "b": 8.021, "c": 9.621, "alpha": 83.65, "beta": 81.84, "gamma": 71.45}, "sites": [["Cu", "1a", 0, 0, 0], ["C", "2i", 0.1092, 0.9049, 0.7055], ["C", "2i", 0.1317, 0.6677, 0.8684], ["C", "2i", 0.1619, 0.7972, 0.5947], ["C", "2i", 0.184, 0.5515, 0.7637], ["C", "2i", 0.1985, 0.616, 0.6232], ["C", "2i", 0.2507, 0.4963, 0.5112], ["O", "2i", 0.2072, 0.1212, 0.9225], ["O", "2i", 0.2634, 0.7943, 0.1422], ["O", "2i", 0.3661, 0.319, 0.0346], ["O", "2i", 0.4792, 0.9459, 0.2839], ["N", "2i", 0.0925, 0.842, 0.8405], ["N", "2i", 0.2494, 0.5446, 0.3733], ["N", "2i", 0.3062, 0.3201, 0.533], ["N", "2i", 0.3058, 0.3945, 0.3108], ["N", "2i", 0.3391, 0.2611, 0.4057], ["H", "2i", 0.0796, 0.0461, 0.6878], ["H", "2i", 0.1209, 0.6209, 0.9782], ["H", "2i", 0.1769, 0.8533, 0.4875], ["H", "2i", 0.2104, 0.4126, 0.7923], ["H", "2i", 0.2387, 0.7098, 0.2195], ["H", "2i", 0.2632, 0.1892, 0.9809], ["H", "2i", 0.3258, 0.0696, 0.8503], ["H", "2i", 0.3291, 0.8643, 0.1878], ["H", "2i", 0.3591, 0.3465, 0.1328], ["H", "2i", 0.4262, 0.0551, 0.3351], ["H", "2i", 0.4427, 0.1494, 0.6511], ["H", "2i", 0.4883, 0.7053, 0.0117]], "relaxed_in": "r²SCAN+rVV10", "starting_structure": "a measured one from the Crystallography Open Database"}, "ground_state": {"method": "r²SCAN+rVV10", "program": "dft", "energy_above_hull_meV_per_atom": 197, "magnetic_order": "ferromagnetic", "kind_of_order_is_decided_in_this_method": false}, "notes_on_the_results": {"notes": ["The anisotropy is not settled, since second variation couldn't be solved, and self-consistent runs alone aren't made for an order of so low a symmetry. The finest k-mesh has 24 points, with a smearing of 0.05 eV.", "The remaining notes are on the crystal's structure and ground state.", "Its volume ends 6% smaller than in the measured structure from which it began. The calculation leaves out thermal and zero-point expansion.", "The magnetic order is undecided, since the lowest states are too close to rank with confidence."]}, "run_times": {"this_calculation": ["r²SCAN single point with force-theorem magnetic anisotropy, stopped by an error (55 atoms, 24 k-points, spin-polarised): 82 s on 16 vCPUs (AMD EPYC).", "r²SCAN single point (55 atoms, 24 k-points, spin-polarised): 32 s on 16 vCPUs (AMD EPYC).", "pymatgen, Ewald sums of magnetic dipoles: 1 s on 4 vCPUs (Intel Xeon).", "Together these used 30 vCPU-minutes."]}}